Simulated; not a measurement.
{"formula": "PbAl2Si2O8", "space_group": "C2/c", "property": "refractive index and optical absorption", "method": {"name": "r²SCAN by independent particles, moved to HSE06's gap, without excitons, local fields, phonons or spin–orbit coupling", "program": "dft", "known_error": "In our tests on 54 crystals with direct gaps over 1.2 eV, it missed the refractive index measured below the gap by 3% on average, while Abbe numbers were about a quarter too high, and absorption near the edge was often only half the measured."}, "notes": ["If p, d or f levels of Pb form a band edge, spin–orbit coupling mixes them, which can brighten a weak or forbidden transition, though not one that parity forbids, and can shrink the spread between polarisations.", "The onsets share the error of HSE06's gap. In our tests on 56 compounds of Tl, Pb or Bi, HSE06 without spin–orbit coupling missed the measured gap by 0.5 eV on average, and was usually too wide.", "Coordinates of k are in the reciprocal axes of the conventional cell.", "The remaining notes are on the crystal's structure and ground state.", "The gap in r²SCAN is typically 20 to 30% too narrow, by our tests.", "With spin–orbit coupling a gap in r²SCAN is usually too narrow, so it needn't be nearer the real one than the gap without."], "caution": "Some of these results are doubtful; see the notes after them.", "values": {"refractive_index_at_long_wavelengths": 1.68, "electronic_permittivity": 2.82, "refractive_index_at_589_nm": 1.7, "refractive_index_at_589_nm_by_polarisation": {"at 21° from a": 1.69, "along b": 1.7, "at 10° from c": 1.71}, "birefringence_at_long_wavelengths": 0.018, "birefringence_at_589_nm": 0.018, "abbe_number": 45, "onset_of_direct_absorption_at_1_per_μm_eV": 6.16, "onset_above_band_gap_eV": 0.21, "onset_of_direct_absorption_at_10_per_μm_eV": 6.37, "direct_absorption_at_589_nm_per_μm": 0, "efficiency_of_an_ideal_solar_cell_0.5_μm_thick_by_direct_absorption_percent": 0.0}, "structure": {"cell": {"a": 13.255, "b": 13.115, "c": 8.39, "beta": 100.33}, "sites": [["Pb", "8f", 0.1738, 0.2421, 0.1927], ["Al", "8f", 0.077, 0.3696, 0.5223], ["Al", "8f", 0.1328, 0.0709, 0.8863], ["Si", "8f", 0.0737, 0.1365, 0.5096], ["Si", "8f", 0.1403, 0.4244, 0.9001], ["O", "8f", 0.051, 0.1308, 1.0037], ["O", "8f", 0.0567, 0.3709, 0.9946], ["O", "8f", 0.1009, 0.2491, 0.4446], ["O", "8f", 0.1154, 0.0596, 0.3861], ["O", "8f", 0.1263, 0.4541, 0.3972], ["O", "8f", 0.1278, 0.121, 0.6951], ["O", "8f", 0.1393, 0.3775, 0.7222], ["O", "8f", 0.2498, 0.3842, 0.0048]], "relaxed_in": "r²SCAN", "starting_structure": "a calculated one from the Materials Project"}, "ground_state": {"method": "r²SCAN", "program": "dft", "energy_above_hull_meV_per_atom": 0, "magnetic_order": "none"}, "notes_on_the_results": {"notes": ["Every transition is moved up by 1.00 eV, which makes the least direct gap 5.97 eV, as in HSE06. That is also its band gap, to within 0.02 eV.", "The transition across r²SCAN's least direct gap, at the zone-boundary point k = (0, 1, 0), is forbidden or nearly so: its Kane energy 2|p|²/m is under 0.01 eV. The first transition at that point whose mean Kane energy is 1 eV or more lies 0.29 eV higher.", "Some polarisation reaches 1 per μm at 6.12 eV, and at 6.26 eV all of them do, a spread of 0.14 eV. The first polarisation lies along a and the last along b, 90° apart.", "Up to 13 eV, the mean ε₂, smoothed by 0.1 eV, has a peak of 3.3 at 7.4 eV.", "Spin–orbit coupling, which is left out, narrows the least direct gap by 0.55 eV, and may move the onsets by as much.", "The remaining notes are on the crystal's structure and ground state.", "The ground state's band edges weren't searched for again with spin–orbit coupling, so its gap with that may be too wide."]}, "run_times": {"this_property": ["HSE06 single point with band energies (52 atoms, 8 k-points, bands at 2 k-points): 33 s on 32 vCPUs (AMD EPYC).", "r²SCAN single point with independent-particle optics (52 atoms, 30 k-points, 306 bands, k·p interpolation between the k-points): 72 s on 16 vCPUs (AMD EPYC).", "r²SCAN single point with independent-particle optics (52 atoms, 30 k-points, 1 k-point for the optics, 97 empty bands): 28 s on 16 vCPUs (AMD EPYC).", "Together these used 44 vCPU-minutes."]}}